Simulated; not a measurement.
{"formula": "TlSnVI6", "space_group": "P312", "property": "orbital make-up of the electronic states", "method": {"name": "r²SCAN+U+rVV10 (U = 1 eV on V), with Löwdin's projections of the states", "program": "our DFT code", "known_error": "In our tests on eleven compounds of Cr to Ni, VASP's U, which acts on other orbitals than our DFT code's, gave the d states 1 to 9 points more of the valence edge, in one made the lowest empty state another band's, and moved the d states' centre up by up to 0.4 eV and the anion's p down by up to 0.6 in the five where those were compared, while another choice of orbitals often changes a share by 10 to 60% of itself."}, "notes": ["Our DFT code projects the states on free atoms' orbitals, made orthogonal by Löwdin's method, and our own script averages over energy, so counts and shares are approximate.", "A shell's centre is the mean energy of the middle 80% of its filled states, over all its element's atoms, and its marks are the means around their 10% and 90% points. Its count includes its share of the bonds, so a formally empty shell has one too.", "Energies are from the valence-band top, and states are counted down to −17 eV. A shell may have gaps between its marks, so its centre is a mean and needn't be a level. Weight in a distant band can pull a mark far out, and the centre too.", "The U lowers the filled states of the shell that it acts on and raises the empty ones, so these figures depend on its size.", "The shares of the highest filled and the lowest empty state are means over any states that are degenerate with them. Those within 0.3 eV can differ, since a flatter band nearby can outweigh that state.", "The rest of the states lies in shells that aren't named, such as most elements' outer s, or in no orbital, as between the atoms. Most metals' empty p shells aren't projected on, so their neighbours' counts and shares take in part of that weight.", "These states are calculated without spin–orbit coupling, which would split I 5p, Sn 5p and Tl 6p.", "The remaining notes are on the crystal's structure and ground state.", "In our tests on five chlorides and bromides, the gap in r²SCAN with a U was up to 1.5 eV too narrow.", "r²SCAN+U+rVV10 can choose the wrong magnetic order, or give one to a crystal that really has none."], "caution": "The crystal's structure or ground state is in some doubt; see the notes after the results.", "structure": {"cell": {"a": 7.551, "c": 7.332}, "sites": [["Tl", "1a", 0, 0, 0], ["Sn", "1d", "1/3", "2/3", 0.5], ["V", "1f", "2/3", "1/3", 0.5], ["I", "6l", 0.3743, 0.0186, 0.728]], "relaxed_in": "r²SCAN+U+rVV10 (U = 1 eV on V)", "starting_structure": "a calculated one from the Alexandria database"}, "values": {"filled_shells": {"Tl 6s": {"electrons_per_atom": 2.0, "centre_eV": -4.47, "lower_mark_eV": -5.5, "upper_mark_eV": -0.9}, "Tl 6p": {"electrons_per_atom": 1.0, "centre_eV": null, "lower_mark_eV": null, "upper_mark_eV": -1.5}, "Sn 5s": {"electrons_per_atom": 1.7, "centre_eV": -6.11, "lower_mark_eV": -9.7, "upper_mark_eV": -0.3}, "Sn 5p": {"electrons_per_atom": 1.9, "centre_eV": null, "lower_mark_eV": null, "upper_mark_eV": -2.0}, "V 3d": {"electrons_per_atom": 3.7, "centre_eV": -1.18, "lower_mark_eV": -2.9, "upper_mark_eV": -0.4}, "I 5p": {"electrons_per_atom": 5.3, "centre_eV": -2.22, "lower_mark_eV": -4.0, "upper_mark_eV": -0.9}}, "shares_within_0.3_eV_of_the_valence_band_top_percent": {"I 5p": 68, "Sn 5s": 24, "V 3d": 3, "Tl 6p": 2, "Tl 6s": 1, "the rest": 2}, "shares_within_0.3_eV_of_the_conduction_band_bottom_percent": {"I 5p": 57, "Sn 5s": 22, "V 3d": 15, "Tl 6p": 2, "Tl 6s": 1, "the rest": 2}, "shares_of_the_highest_filled_state_percent": {"I 5p": 63, "Sn 5s": 22, "Tl 6s": 7, "V 3d": 3, "Tl 6p": 2, "Sn 5p": 1, "the rest": 3}, "shares_of_the_lowest_empty_state_percent": {"I 5p": 55, "Sn 5s": 22, "V 3d": 16, "Tl 6p": 3, "the rest": 2}}, "ground_state": {"method": "r²SCAN+U+rVV10", "program": "our DFT code", "energy_above_hull_meV_per_atom": 50, "magnetic_order": "antiferromagnetic"}, "notes_on_the_results": {"notes": ["Part of Tl 6p lies far down, among the s bands, which pull its lower mark down to −12.6 eV, and can pull its centre too, which comes out at −4.38 eV, so neither is given as a value.", "Part of Sn 5p lies far down, among the s bands, which pull its lower mark down to −12.5 eV, and can pull its centre too, which comes out at −4.56 eV, so neither is given as a value.", "The remaining notes are on the crystal's structure and ground state.", "The electrons with a U may settle in several states, and this is the lowest that a search found in this cell.", "The ground state's band edges weren't searched for again with spin–orbit coupling, so its gap with that may be too wide."]}, "run_times": {"this_property": ["Our DFT code, r²SCAN+U+rVV10 single point with density of states (18 atoms, 75 k-points, 324-point k-mesh for the density of states, spin-polarised): 2.7 min on 16 vCPUs (Intel Xeon)."]}}